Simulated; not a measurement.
{"material": "amorphous SiO₂/largely crystalline HfO₂ with an oxide layer of 50% In and 50% La, at 10.9×10¹⁴ cations/cm²", "family": "thinner and thicker dipole layers between amorphous silica and largely crystalline hafnia", "design": {"dopant": "In", "codopant": "La", "share": 50, "cations": 12}, "added_cations_1e14_per_cm2": {"In": 5.44, "La": 5.44}, "method": "Learned potentials made this structure. NEP89 quenched the two films, and PET-MAD relaxed them, and then, with every mass set to 25 u, melted the middle of the stack at 5000 K, held it at 3200 K for 4.5 ps, cooled it to 1400 K in 9 ps and then to 100 K, and relaxed it. r²SCAN at 500 eV (PAW, Γ point, dipole correction) then relaxed it for up to 12 steps, towards 0.12 eV/Å. Atoms tagged 0 stayed where the potentials put them, and those tagged 2 moved as one body. The undoped stacks' and crystalline oxides' values were calculated beforehand in the DFT code, with the same PAW files. A threshold shift is the vacuum step of a blank, which is the same stack with a layer of HfO₂, less this stack's. The blank's layer has as many cations as this one. What HSE06 adds to the blank is taken from a blank with eight. No cell was tested for whether bonds still join the silica to the hafnia.", "check_against_measurements": "At this dose the method failed its check. With La, Al and Y, mean shifts from the blank were 0.37 V off, where predicting no shift gives 0.29, though the three came out in the measured order. From the stack with no layer, which wasn't the check's zero, they were 0.20 V off. The measured values were interpolated or scaled from other doses, and the other elements and quantities are unchecked at this one. No measured shift was compared for In. Measured with La alone, in other stacks: −55 mV for each 10¹⁴/cm² (Suarez-Segovia et al., IEEE Electron Device Letters), and −0.35 V from a cap of unknown dose (Sato et al., VLSI Symposium 2008).", "limits": "There is no silicon channel, gate metal or fixed charge, and the layer was put at the interface by hand. The potentials have no explicit long-range electrostatics. PET-MAD's energies favour large dipoles more than r²SCAN's do, so it probably exaggerates differences between layers. The slab's free faces can set its gap. The melt's height is fixed by an assumed volume for each oxide, which the added thickness mostly repeats.", "note": "This is one small glass. Its step scatters from glass to glass by 0.6 to 1.2 V, depending on the layer, so only the mean of many is a prediction. A state's shares are as the DFT code divides it among the atoms, and another division would give other shares.", "zero_of_the_shifts": "The blank only adds HfO₂ to HfO₂, which should shift nothing, yet its vacuum step lies 0.41 ± 0.05 V from that of the stack with no layer, for an unknown cause. So the zero of these shifts is unsure by about that much, and those from the blank were mostly more negative than the measured ones.", "threshold_shift_of_all_cells_V": {"mean": -0.712, "standard_error": 0.066, "cells": 126, "mean_from_the_stack_with_no_layer": -0.309}, "r2SCAN": {"vacuum_step_hafnia_less_silica_eV": -0.89, "slab_gap_eV": 3.374, "highest_filled_state_shares": {"O": 0.95, "Si": 0.0, "Hf": 0.05, "La": 0.0, "In": 0.0}, "lowest_empty_state_shares": {"O": 0.57, "Si": 0.04, "Hf": 0.03, "La": 0.11, "In": 0.25}, "threshold_shift_V": 0.19, "largest_force_left_eV_per_angstrom": 0.106, "dopants": {"In": {"effective_coordination_number": 4.59, "oxygen_bond_angstrom": 2.122, "share_of_its_oxygens_on_Si": 0.5, "share_of_its_oxygens_on_Hf": 0.42}, "La": {"effective_coordination_number": 5.33, "oxygen_bond_angstrom": 2.43, "share_of_its_oxygens_on_Si": 0.64, "share_of_its_oxygens_on_Hf": 0.43}}, "Si_O_Si_bridges": 37, "oxygens_on_one_Si": 23, "O_O_bonds": 0}, "structure_from_the_learned_potentials": {"cell_angstrom": [10.5, 10.5, 31.0], "elements": "O O O O O O Si Si O Si Si O Si Si O O O Si O O O O O Si O Si O O O O O O Si O O Si Si Si O Si O O O O Si O O O Si O O Si Si Si O Si O O O Si O Si O O O Si O O O Si O O O Hf O Hf O O Hf O O O O O Hf Hf O O O O O O Hf O Hf O O O O Hf O O O O O O Hf Hf Hf Hf O O Hf O O O Hf Hf O O O Hf O O O Hf Hf Hf O Hf O O O Hf Hf O O Hf O O O O O Hf O O O O O O O O La La O In O In O O In O La O O O La In In O In O La La", "tags": "010010110101110000001111100001100101110110010101000011100010001111111111211221122212122212112112111122211112121122222122212122222121121112112111111111111111111111111111111111", "positions_angstrom": [[6.141, 8.973, 7.556], [8.896, 0.575, 11.372], [9.391, 1.949, 9.316], [10.166, 5.298, 6.51], [1.013, 7.744, 10.111], [6.963, 2.756, 8.668], [8.362, 3.204, 9.426], [9.824, 0.206, 12.632], [1.742, 6.793, 5.738], [4.535, 10.275, 10.651], [8.683, 5.002, 7.116], [8.407, 3.318, 14.781], [7.814, 9.434, 14.394], [1.124, 5.899, 16.584], [5.403, 3.307, 6.71], [3.148, 7.397, 7.914], [1.824, 9.548, 8.239], [3.17, 6.574, 6.51], [3.683, 3.306, 8.688], [4.172, 9.455, 9.305], [5.842, 9.658, 11.366], [8.804, 9.151, 15.699], [9.6, 6.089, 10.764], [4.044, 2.904, 10.242], [4.606, 6.647, 10.976], [0.199, 6.823, 6.26], [8.494, 9.266, 6.832], [4.538, 7.1, 5.781], [6.724, 8.22, 5.26], [2.831, 3.008, 11.35], [6.705, 0.066, 14.608], [7.877, 6.436, 6.894], [0.592, 8.653, 8.826], [5.131, 4.004, 10.806], [10.077, 9.801, 9.309], [9.036, 0.425, 9.77], [0.606, 6.538, 11.099], [8.356, 9.304, 17.478], [7.638, 0.006, 9.07], [7.444, 4.108, 15.808], [7.637, 0.293, 17.356], [3.407, 5.007, 6.761], [8.854, 4.558, 8.689], [1.626, 5.273, 11.016], [5.357, 8.448, 6.199], [8.299, 5.555, 12.938], [4.016, 9.436, 6.541], [1.444, 7.13, 15.551], [8.147, 7.855, 6.05], [7.968, 3.675, 6.43], [6.979, 1.038, 6.722], [7.304, 10.127, 7.543], [2.278, 10.436, 12.87], [5.472, 5.524, 10.23], [2.67, 1.234, 13.768], [4.506, 4.257, 7.677], [0.11, 7.644, 7.662], [5.345, 5.358, 8.59], [10.0, 9.616, 17.768], [3.329, 9.028, 7.989], [9.567, 7.525, 5.282], [6.842, 2.643, 7.058], [8.263, 3.696, 10.971], [9.017, 9.4, 13.244], [3.325, 10.05, 11.715], [8.314, 5.291, 11.364], [4.631, 1.394, 10.366], [2.129, 9.209, 13.935], [6.999, 5.953, 10.652], [1.99, 4.175, 12.17], [0.689, 6.988, 12.675], [0.827, 10.483, 12.092], [10.234, 3.598, 25.738], [1.533, 6.636, 21.693], [5.156, 6.555, 17.978], [10.232, 10.288, 24.212], [4.983, 9.17, 23.925], [4.265, 0.932, 19.468], [4.931, 7.748, 21.885], [4.982, 6.448, 23.726], [4.983, 3.918, 23.916], [6.73, 3.599, 25.735], [2.462, 5.198, 17.225], [8.482, 9.173, 23.92], [4.878, 1.065, 21.437], [6.732, 5.037, 24.206], [10.235, 6.404, 25.678], [10.23, 1.155, 25.689], [3.21, 0.06, 22.125], [1.481, 9.168, 23.921], [6.238, 2.611, 21.448], [7.191, 7.788, 21.375], [1.482, 7.696, 25.309], [3.017, 7.917, 21.838], [10.34, 3.006, 14.666], [8.483, 3.923, 23.924], [4.521, 1.966, 16.145], [4.958, 6.323, 20.501], [2.55, 7.755, 18.745], [3.48, 9.638, 18.856], [4.99, 1.197, 23.728], [8.482, 6.45, 23.723], [3.229, 8.844, 25.74], [3.218, 5.211, 22.178], [10.471, 2.428, 21.892], [10.201, 10.197, 22.071], [6.456, 7.674, 19.189], [1.482, 2.449, 25.314], [8.412, 6.002, 21.428], [4.982, 7.697, 25.312], [8.8, 4.104, 20.594], [3.666, 2.604, 21.631], [10.234, 5.035, 24.206], [3.233, 6.402, 25.682], [1.487, 6.445, 23.724], [10.231, 8.845, 25.736], [3.232, 10.282, 24.211], [8.384, 9.661, 21.206], [6.732, 6.405, 25.68], [6.733, 8.846, 25.738], [8.483, 1.203, 23.728], [1.359, 0.838, 21.468], [1.484, 3.916, 23.92], [7.988, 5.678, 16.036], [3.234, 3.596, 25.737], [3.233, 5.034, 24.207], [8.482, 7.7, 25.308], [4.984, 2.451, 25.31], [3.235, 1.154, 25.681], [4.83, 4.193, 21.332], [1.478, 1.196, 23.731], [1.612, 9.933, 19.979], [8.539, 0.957, 20.311], [6.733, 10.288, 24.213], [0.378, 3.859, 20.526], [0.47, 1.989, 16.294], [6.722, 5.121, 22.127], [8.483, 2.45, 25.315], [10.232, 7.535, 20.875], [0.051, 6.599, 17.654], [6.737, 1.156, 25.689], [6.689, 10.371, 22.09], [1.389, 2.164, 19.848], [3.478, 5.915, 18.893], [10.362, 3.849, 18.555], [9.974, 1.138, 13.935], [8.087, 9.058, 19.261], [0.689, 3.603, 12.94], [1.707, 5.446, 20.08], [4.178, 4.073, 19.381], [2.964, 4.79, 13.356], [4.468, 7.368, 13.937], [4.37, 2.868, 14.103], [9.314, 1.781, 18.241], [5.06, 8.918, 20.196], [5.617, 7.884, 12.3], [7.756, 3.493, 17.302], [0.51, 8.313, 19.099], [5.929, 4.33, 15.268], [7.106, 7.988, 14.008], [8.304, 2.418, 21.836], [10.362, 5.3, 22.11], [5.745, 6.871, 15.816], [2.456, 0.178, 17.44], [7.849, 6.219, 19.441], [7.324, 8.018, 17.293], [9.436, 6.785, 14.382], [5.732, 0.35, 16.477], [8.914, 5.223, 18.007], [0.243, 4.864, 15.649], [2.493, 7.065, 13.725], [4.858, 9.237, 17.37], [0.997, 10.234, 15.802], [2.926, 2.435, 18.058]]}, "structure_after_r2SCAN": {"cell_angstrom": [10.5, 10.5, 31.0], "elements": "O O O O O O Si Si O Si Si O Si Si O O O Si O O O O O Si O Si O O O O O O Si O O Si Si Si O Si O O O O Si O O O Si O O Si Si Si O Si O O O Si O Si O O O Si O O O Si O O O Hf O Hf O O Hf O O O O O Hf Hf O O O O O O Hf O Hf O O O O Hf O O O O O O Hf Hf Hf Hf O O Hf O O O Hf Hf O O O Hf O O O Hf Hf Hf O Hf O O O Hf Hf O O Hf O O O O O Hf O O O O O O O O La La O In O In O O In O La O O O La In In O In O La La", "tags": "010010110101110000001111100001100101110110010101000011100010001111111111211221122212122212112112111122211112121122222122212122222121121112112111111111111111111111111111111111", "positions_angstrom": [[6.141, 8.973, 7.556], [8.839, 0.606, 11.344], [9.391, 1.949, 9.316], [10.166, 5.298, 6.51], [0.916, 7.685, 10.098], [6.963, 2.756, 8.668], [8.356, 3.2, 9.419], [9.66, 0.022, 12.593], [1.742, 6.793, 5.738], [4.459, 10.257, 10.672], [8.683, 5.002, 7.116], [8.272, 2.948, 14.81], [7.541, 9.25, 14.242], [0.828, 5.712, 16.464], [5.403, 3.307, 6.71], [3.148, 7.397, 7.914], [1.824, 9.548, 8.239], [3.17, 6.574, 6.51], [3.683, 3.306, 8.688], [4.172, 9.455, 9.305], [5.721, 9.621, 11.429], [8.58, 8.996, 15.51], [9.379, 6.14, 10.794], [3.965, 2.871, 10.237], [4.391, 6.637, 10.842], [0.199, 6.823, 6.26], [8.494, 9.266, 6.832], [4.538, 7.1, 5.781], [6.724, 8.22, 5.26], [2.679, 2.932, 11.244], [6.362, -0.2, 14.49], [7.877, 6.436, 6.894], [0.592, 8.653, 8.826], [5.012, 3.987, 10.825], [10.077, 9.801, 9.309], [9.035, 0.427, 9.762], [0.428, 6.495, 11.081], [8.077, 9.146, 17.272], [7.638, 0.006, 9.07], [7.251, 3.815, 15.702], [7.393, 0.148, 17.106], [3.407, 5.007, 6.761], [8.854, 4.558, 8.689], [1.37, 5.169, 10.963], [5.357, 8.448, 6.199], [8.225, 5.312, 13.006], [4.016, 9.436, 6.541], [1.22, 6.974, 15.481], [8.147, 7.855, 6.05], [7.968, 3.675, 6.43], [6.979, 1.038, 6.722], [7.304, 10.127, 7.543], [2.116, 10.247, 12.808], [5.333, 5.502, 10.239], [2.379, 1.083, 13.69], [4.506, 4.257, 7.677], [0.11, 7.644, 7.662], [5.345, 5.358, 8.59], [9.714, 9.451, 17.588], [3.329, 9.028, 7.989], [9.567, 7.525, 5.282], [6.842, 2.643, 7.058], [8.148, 3.683, 10.94], [8.708, 9.273, 13.061], [3.17, 10.031, 11.624], [8.175, 5.242, 11.426], [4.586, 1.38, 10.41], [2.114, 9.031, 13.89], [6.802, 5.95, 10.848], [1.767, 4.037, 12.079], [0.529, 6.917, 12.654], [0.643, 10.155, 12.082], [9.861, 3.526, 25.556], [1.18, 6.544, 21.517], [4.785, 6.44, 17.71], [9.859, 10.216, 24.031], [4.61, 9.098, 23.744], [3.857, 0.872, 19.368], [4.561, 7.561, 21.717], [4.609, 6.376, 23.545], [4.61, 3.847, 23.735], [6.357, 3.527, 25.554], [2.143, 4.988, 17.094], [8.109, 9.102, 23.738], [4.525, 0.983, 21.306], [6.359, 4.965, 24.025], [9.862, 6.332, 25.496], [9.857, 1.083, 25.508], [2.824, -0.006, 21.943], [1.108, 9.097, 23.739], [5.894, 2.54, 21.22], [6.824, 7.744, 21.216], [1.108, 7.624, 25.128], [2.647, 7.845, 21.644], [10.215, 2.815, 14.569], [8.11, 3.852, 23.742], [4.272, 1.758, 15.99], [4.602, 6.251, 20.237], [2.218, 7.636, 18.614], [3.128, 9.538, 18.874], [4.617, 1.126, 23.547], [8.109, 6.379, 23.542], [2.856, 8.772, 25.558], [2.892, 5.182, 21.984], [10.087, 2.365, 21.696], [9.818, 10.122, 21.89], [6.006, 7.698, 18.922], [1.109, 2.378, 25.133], [8.026, 5.968, 21.227], [4.609, 7.626, 25.131], [8.434, 4.077, 20.343], [3.328, 2.545, 21.506], [9.862, 4.963, 24.025], [2.86, 6.33, 25.5], [1.114, 6.374, 23.542], [9.858, 8.774, 25.555], [2.859, 10.211, 24.03], [8.01, 9.578, 21.009], [6.359, 6.333, 25.499], [6.36, 8.775, 25.557], [8.11, 1.131, 23.547], [0.976, 0.759, 21.296], [1.111, 3.844, 23.738], [7.79, 5.387, 15.909], [2.861, 3.524, 25.555], [2.86, 4.962, 24.025], [8.108, 7.629, 25.127], [4.611, 2.379, 25.129], [2.862, 1.082, 25.5], [4.482, 4.097, 21.132], [1.105, 1.124, 23.55], [1.214, 9.837, 19.811], [8.197, 0.872, 20.1], [6.36, 10.217, 24.032], [0.028, 3.782, 20.314], [0.446, 1.868, 16.189], [6.336, 5.084, 21.939], [8.11, 2.378, 25.134], [9.85, 7.438, 20.686], [-0.295, 6.414, 17.466], [6.364, 1.084, 25.507], [6.359, 10.345, 21.911], [1.031, 2.066, 19.67], [3.162, 5.799, 18.701], [10.029, 3.732, 18.348], [9.862, 0.894, 13.924], [7.712, 8.976, 19.041], [0.483, 3.372, 12.783], [1.354, 5.35, 19.904], [3.812, 3.955, 19.206], [2.722, 4.626, 13.285], [4.321, 7.124, 13.803], [4.176, 2.612, 13.95], [9.001, 1.629, 18.054], [4.704, 8.882, 20.157], [5.483, 7.756, 12.203], [7.373, 3.283, 17.243], [0.175, 8.154, 18.917], [5.779, 4.039, 15.046], [6.92, 7.766, 13.865], [7.944, 2.348, 21.614], [9.993, 5.213, 21.924], [5.596, 6.497, 15.605], [2.325, -0.051, 17.266], [7.405, 6.197, 19.26], [7.073, 7.845, 17.047], [9.268, 6.68, 14.38], [5.43, 0.125, 16.39], [8.5, 5.076, 17.972], [0.035, 4.698, 15.441], [2.335, 6.872, 13.69], [4.777, 9.106, 17.605], [0.83, 10.058, 15.682], [2.586, 2.302, 17.87]]}, "run_times": ["melt and quench of 2 cells with the learned potential PET-MAD, 64 runs (174 atoms): 2,218 to 4,965 s each on 4 vCPUs (AMD EPYC, Intel Xeon).", "r²SCAN relaxation, 128 runs (174 atoms): 149 to 1,180 s each on 16 vCPUs (AMD EPYC, Intel Xeon).", "HSE06 single point, 4 runs (174 atoms): 470 to 795 s each on 16 vCPUs (AMD EPYC, Intel Xeon)."]}